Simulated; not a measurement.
{"step": "Al(N(CH3)2)(EtCp)* → Al(EtCp)* + N(CH3)2*", "abbreviations": {"EtCp": "ethylcyclopentadienyl, C7H9"}, "face": "NiAl(110)", "about": "Part of a network of reactions for the thermal atomic layer deposition of NiAl on itself. The slab was cut from the crystal at rev-vdW-DF2's lattice (a = 2.881 Å), and is 6.2 Å thick, with its lowest 50% of atoms held and Al and Ni outermost. In rev-vdW-DF2 it had the lowest surface energy of 8 endings of 5 low-index faces that aren't polar, each in its smallest cell, at chemical potentials midway between those of the film's equilibria with its two neighbouring solids. In rev-vdW-DF2's tests of this slab with Cl, CO and an adatom, a finer k-mesh than the energies' moved an energy of adsorption by up to 0.02 eV (1.2%), a wider cell (where the site was the same) by 0.01 eV (1.1%), and more held layers by 0.04 eV (2.9%), where the percentages are of those energies' mean size.", "method": "Plane-wave PAW DFT in our DFT code. rev-vdW-DF2 made the structures and vibrations, from starts that learned potentials proposed, and r²SCAN+rVV10, optB88-vdW and RPBE are single points on those structures. optB88-vdW is close kin to rev-vdW-DF2, so their agreement shows little, and RPBE has no dispersion, so it binds large fragments too weakly. A star marks what is adsorbed. Each fragment is alone in its cell on a clean face, where a film that grows is crowded and rough. Energies are electronic, with no zero-point energy unless they say so. The slab is Al56Ni56, with its lowest 56 atoms held, in a cell of 1.64 nm² by 25 Å, with a dipole correction. Its k-mesh is 2×2 shifted for structures and 3×3 for energies, which are extrapolated from a Gaussian smearing of 0.2 eV. Each energy had a search for lower electronic states. rev-vdW-DF2's also tested for a magnet, and the other methods have spin only where it found one. Wavenumbers are with the slab held still, so by the reduced mass the stretch of a bond to one of its atoms is too low, by up to about half where that atom is much the lighter. Reactants and products are each at their lowest found, and apart, from runs that aren't among those timed here. Atoms count as bonded within 1.22 times the sum of their covalent radii plus 0.1 Å, and hollows of different stacking aren't told apart.", "search": "The learned potential PET-MAD began 18 scans and 40 guesses with the bonds half made, and refined the lowest, which it also tried at 24 other places. Another learned potential climbed from 32 copies of the lowest tops. DFT tried 4 of the lowest paths, and a lower one may exist. Moves between sites and conformers are taken to be faster than the step. One calculator jumped between all these structures, which is the likely cause of any warning on its trajectory's energy.", "known_errors": ["Against 15 barriers of small molecules on Ru, Rh, Ir and NiAl, derived from measurements (three are those of functionals that match molecular beams, one of them RPBE), the mean absolute error was 0.41 eV (46% of the mean size) in rev-vdW-DF2, 0.50 (55%) in r²SCAN+rVV10, 0.35 (39%) in optB88-vdW and 0.16 (18%) in RPBE. On average rev-vdW-DF2 put the 7 from the gas 0.56 eV (77%) too low, the 5 splittings on the surface 0.29 eV (31%) too low and the 3 recombinations 0.28 eV (22%) too high. In rev-vdW-DF2, 29 differences between them of over 0.2 eV (0.87 on average) were 58% off, and 86% had the right sign. So rev-vdW-DF2 missed our pass mark (0.2 eV and 25%, with differences under 50% off and 85% right in sign). RPBE met it. Trends between faces are barely tested. No measured case had a halogen, a precursor or a large ligand, or was on Mo or a silicide.", "In all 26 whole reactions that were checked against tabulated enthalpies (of metal halides, carbonyls and RuO₄), all four methods put the way from the gaseous precursor to the film too far uphill, by a mean 1.6 to 1.9 eV a molecule (47% to 57% of the mean size). Their spread doesn't show this error, and how it's shared among the steps is unknown.", "A random 162 steps were searched again on PET-MAD alone, about three times as hard and from another seed. In rev-vdW-DF2 its top was over 0.1 eV lower (about 14% of a typical barrier) in 24, and that much higher in 11. Only 10 of the lower ones were converged saddles that lead to the products, and those were at most 0.5 eV lower.", "As a test of the program alone, VASP made r²SCAN+rVV10 single points on the same structures for 1099 steps of smaller fragments without spin. Its barriers differed from our DFT code's by a mean 0.004 eV (0.6% of their mean size), and by at most 0.03."], "outcome": "The top is a saddle that was converged on DFT's forces, with a negative curvature along its mode. DFT relaxations from its two sides gave the structures before and after it. Those could stop at 0.05 eV/Å, so either may be a shelf and no true minimum.", "top_above_the_reactants_eV": {"rev-vdW-DF2": 0.69, "r²SCAN+rVV10": 0.73, "optB88-vdW": 0.7, "RPBE": 0.58, "range": "0.15 eV, 22% of their mean size (0.04 eV without RPBE)"}, "reaction_energy_eV": {"rev-vdW-DF2": 0.38, "r²SCAN+rVV10": 0.34, "optB88-vdW": 0.43, "RPBE": 0.18, "range": "0.25 eV, 75% of their mean size (0.09 eV without RPBE)", "signs": "agree"}, "rates": {"about": "By transition-state theory, at kT/h over the highest in free energy of the top and the two sides, with no tunnelling, diffusion or count of equivalent paths. Where two fragments meet, a constant is per site, and is to be multiplied by both coverages. The adsorbate's atoms vibrate harmonically on a rigid slab, with imaginary modes and those under 50 cm⁻¹ raised to that, which understates the entropy of what is loosely bound.", "°C": [200, 300, 400], "forward": {"rev-vdW-DF2_zero_point_change_to_the_top_eV": -0.01, "rev-vdW-DF2_prefactor_over_the_top_at_300_°C_per_s": "5.1e+12", "log10_rate_constant_per_s": {"rev-vdW-DF2": [5.5, 6.8, 7.7], "r²SCAN+rVV10": [5.1, 6.4, 7.4], "optB88-vdW": [5.4, 6.7, 7.6], "RPBE": [6.7, 7.8, 8.5], "range": [1.6, 1.4, 1.1], "range_without_RPBE": [0.4, 0.4, 0.3]}}, "backward": {"rev-vdW-DF2_zero_point_change_to_the_top_eV": -0.01, "rev-vdW-DF2_prefactor_over_the_top_at_300_°C_per_s": "3.1e+12", "log10_rate_constant_per_s": {"rev-vdW-DF2": [9.3, 9.9, 10.3], "r²SCAN+rVV10": [8.5, 9.2, 9.7], "optB88-vdW": [9.7, 10.2, 10.5], "RPBE": [8.4, 9.1, 9.6], "range": [1.3, 1.1, 0.9], "range_without_RPBE": [1.2, 1.0, 0.8]}}}, "in_rev-vdW-DF2": {"apart": {"Al(N(CH3)2)(EtCp)*": "Al to 2 Al and 2 Ni; N to 1 Al", "Al(EtCp)*": "Al to 2 Al and 2 Ni", "N(CH3)2*": "N to 2 Al"}, "along_the_path": {"before": {"eV_against_the_top_on_the_structures_mesh": -0.6, "parting_Al1–N22_Å": 1.96, "bonded": "Al to 2 Al and 1 Ni; N to 1 Al"}, "top": {"eV_against_the_top_on_the_structures_mesh": 0.0, "parting_Al1–N22_Å": 2.91, "bonded": "Al to 2 Al and 2 Ni; N to 1 Al"}, "after": {"eV_against_the_top_on_the_structures_mesh": -0.1, "parting_Al1–N22_Å": 3.94, "bonded": "Al to 2 Al and 2 Ni; N to 1 Al"}}, "at_the_top": {"bonds_to_the_slab_Å": {"Al1–Ni(s)": [2.32, 2.71], "Al1–Al(s)": [2.87, 3.02], "N22–Al(s)": [1.91]}, "own_bonds_Å": {"C2–C6": 1.53, "Al1–C9": 2.32, "C6–C9": 1.5, "Al1–C10": 2.17, "C9–C10": 1.43, "Al1–C12": 2.19, "C10–C12": 1.44, "Al1–C14": 2.35, "C12–C14": 1.42, "Al1–C16": 2.4, "C9–C16": 1.43, "C14–C16": 1.42, "C18–N22": 1.46, "N22–C23": 1.46}, "bader_charge_e": 0.05, "bader_charges_e": {"Al1": 1.57, "C2": 0.03, "C6": 0.06, "C9": -0.18, "C10": -0.29, "C12": -0.27, "C14": -0.18, "C16": -0.17, "C18": 0.32, "N22": -1.32, "C23": 0.32}, "work_function_eV": {"clean": 4.87, "with_it": 4.16}, "d_band_centre_of_the_bonded_atoms_when_clean_eV": -1.54, "largest_move_of_a_slab_atom_Å": 0.32, "wavenumbers_cm-1": "113i 39 49 59 73 78 107 126 140 151 183 195 223 226 237 243 272 295 315 320 411 456 495 589 595 621 755 782 794 834 848 881 907 909 974 1015 1029 1039 1046 1055 1063 1064 1104 1124 1197 1202 1215 1246 1299 1342 1363 1367 1377 1397 1400 1403 1414 1420 1436 1442 1449 1453 1466 2836 2852 2886 2893 2898 2929 2933 2946 2947 2995 3015 3122 3136 3148 3161", "structure_Å": "Al1 0.00 0.00 1.91; C2 -3.21 1.20 3.85; H3 -2.77 1.67 4.74; H4 -2.85 1.74 2.96; H5 -4.30 1.33 3.90; C6 -2.84 -0.28 3.77; H7 -3.24 -0.81 4.66; H8 -3.35 -0.75 2.90; C9 -1.37 -0.57 3.69; C10 -0.29 0.30 4.04; H11 -0.39 1.31 4.42; C12 0.94 -0.41 3.85; H13 1.94 -0.02 4.03; C14 0.62 -1.72 3.39; H15 1.33 -2.49 3.11; C16 -0.79 -1.81 3.28; H17 -1.35 -2.67 2.91; C18 2.01 2.75 2.96; H19 2.73 2.07 2.47; H20 2.49 3.74 3.04; H21 1.83 2.39 4.00; N22 0.76 2.80 2.21; C23 -0.21 3.63 2.91; H24 0.13 4.69 2.97; H25 -1.18 3.62 2.39; H26 -0.36 3.28 3.95; Al(s) -1.55 1.36 -0.09; Al(s) 0.93 -2.08 -0.07; Ni(s) 0.88 0.41 -0.20; Ni(s) -1.40 -1.13 -0.11; Al(s) 0.87 2.93 0.31"}}, "notes": ["Whatever has over nine atoms other than H is in a wider cell than the rest. Each energy is taken against its own cell's clean slab."], "run_times": ["a search for a fragment's poses with the learned potential PET-MAD (138 atoms): 1,587 s on 16 vCPUs (AMD EPYC).", "a search for a step's saddles with the learned potential PET-MAD (138 atoms): 1,809 s on 16 vCPUs (AMD EPYC).", "rev-vdW-DF2 search for a saddle and its ends in our DFT code, with the learned potential PET-MAD choosing the steps, 2 runs (138 atoms): 1,127 to 1,603 s each on 16 vCPUs (AMD EPYC).", "rev-vdW-DF2 relaxation of a slab in our DFT code (112 atoms): 39 s on 16 vCPUs (AMD EPYC).", "rev-vdW-DF2 single point on a slab in our DFT code, with a search for lower electronic states, 3 runs (112 to 138 atoms): 30 to 884 s each on 16 vCPUs (AMD EPYC, Intel Xeon).", "r²SCAN+rVV10 single point on a slab in our DFT code, with a search for lower electronic states, 2 runs (112 to 138 atoms): 181 to 524 s each on 16 vCPUs (AMD EPYC, Intel Xeon).", "optB88-vdW single point on a slab in our DFT code, with a search for lower electronic states, 2 runs (112 to 138 atoms): 49 to 155 s each on 16 vCPUs (AMD EPYC, Intel Xeon).", "RPBE single point on a slab in our DFT code, with a search for lower electronic states, 2 runs (112 to 138 atoms): 39 to 61 s each on 16 vCPUs (AMD EPYC).", "searches for saddles and their ends with a learned potential, and not DFT (138 atoms): 33 s on one shared H100.", "rev-vdW-DF2 force constants of an adsorbate by finite differences in our DFT code, 5 runs (138 atoms): 754 to 2,873 s each on 16 vCPUs (AMD EPYC, Intel Xeon)."]}